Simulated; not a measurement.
{"formula": "TaCo4Au", "space_group": "F-43m", "property": "optical response and colour of a metal", "method": {"name": "r²SCAN", "program": "dft", "known_error": "In our tests on 21 metals, its reflectance near 633 nm missed the measured one by 4 percentage points in the median, but by 19 to 28 in copper, TiN and AuAl₂, and in an earlier test by 38 in VN."}, "notes": ["The spectrum is that of independent particles, without local fields or spin–orbit coupling. The free electrons' damping isn't calculated, but taken as 0.1 eV. The transitions between bands are smeared by 0.1 eV, and their lifetimes, which would smooth peaks and dips, are left out.", "A reflectance is a flat surface's at normal incidence, and the colour is that of its mirror reflection in daylight. They and ε are means over polarisations. The film is free-standing and has that mean ε, and the sunlight is AM1.5G. The sphere is far smaller than the wavelength, and a value for a range is a mean over photon energy. The dip is the lowest clear local minimum from 390 to 750 nm, and its place is only rough.", "These are the figures of the magnetic order that is given, and can change much with that order. The plasma energy and colour can be far off if the moments are false.", "The lowest plasmon is taken as the first energy at which ε₁ rises through zero with an ε₂ under 2, or under 5 if that zero is sharp. The strongest peak of energy loss can lie far higher. Over 8 eV ε₁ often grazes zero, so the plasmon can be many eV wide, and another zero could have counted. Its energy hasn't been tested against measurement.", "The remaining notes are on the crystal's structure and ground state.", "r²SCAN puts the magnetic metals Cr, Fe and Co too low in energy beside many of their compounds, so one that has been made can seem unstable, most of all where that element is among its competing phases.", "r²SCAN can give a metal moments that are too large, or that the real one lacks, and can choose the wrong order."], "values": {"unscreened_plasma_energy_of_free_electrons_eV": 3.1, "lowest_plasmon_eV": 17.26, "interband_onset_eV": null, "reflectance_percent": {"450 nm": 56, "550 nm": 56, "633 nm": 57, "650 nm": 58}, "permittivity_at_633_nm": {"ε1": -1.0, "ε2": 23}, "dip_in_reflectance": {"wavelength_nm": 480, "reflectance_percent": 54}, "interband_ε2": {"0.5 eV": 95, "0.75 eV": 56, "1 eV": 47, "1.25 eV": 38, "1.5 eV": 28, "2 eV": 22, "3 eV": 18, "5 eV": 9.2}, "plasmonic_quality_−ε1/ε2_at_633_nm": 0.04, "colour_CIELAB": {"L*": 79, "a*": 1, "b*": 0, "C*": 1}, "sunlight_absorbed_by_an_opaque_piece_percent": 39, "daylight_through_a_10_nm_film_percent": 19, "absorption_of_a_small_sphere_in_water_um2_per_um3": {"400 to 700 nm": 12, "700 to 1350 nm": 4.1}, "mean_interband_ε2_from_800_to_2500_nm": 49}, "structure": {"cell": {"a": 6.743}, "sites": [["Ta", "4a", 0, 0, 0], ["Co", "16e", 0.6259, 0.6259, 0.6259], ["Au", "4c", 0.25, 0.25, 0.25]], "relaxed_in": "r²SCAN", "starting_structure": "a calculated one from the Alexandria database"}, "ground_state": {"method": "r²SCAN", "program": "dft", "energy_above_hull_meV_per_atom": 25, "magnetic_order": "ferromagnetic"}, "notes_on_the_results": {"notes": ["The mean ε₁ first rises through zero at 1.52 eV, but with an ε₂ of 28 that is too damped to count as a plasmon. The lowest zero that is sharp, or has little loss, is the plasmon at 17.26 eV.", "The mean ε₂ of the transitions between bands is already over 1 at 0.3 eV, the lowest energy that is looked at, so no onset is given. A clear window, in which it stays under 1 just above the plasmon, is looked for only where the plasmon lies under 5 eV.", "The absorption of a small sphere of it in water has no strong, clear peak between 0.5 and 5 eV, but rises to 58 μm² per μm³ by 5 eV. The sphere's plasmon needs ε₁ near −3.5 and a small ε₂."]}, "run_times": {"this_property": ["r²SCAN single point with independent-particle optics (6 atoms, 11×11×11 k-mesh, 104 bands, k·p interpolation between the k-points, spin-polarised): 1.8 min on 4 vCPUs (AMD EPYC)."]}}